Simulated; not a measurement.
{"formula": "LaCuOTe", "space_group": "P4/nmm", "property": "Seebeck coefficient against doping and temperature", "of": {"carriers": "electrons"}, "method": {"name": "Boltzmann equation at a constant relaxation time, on HSE06's bands with spin–orbit coupling, as our own script fitted them to its levels and r²SCAN's", "program": "The DFT code and BoltzTraP2 26.3.1", "known_error": "In our only tests with gaps over 1 eV in r²SCAN, on three oxides and TiCoSb, whose gaps reach 2.2 eV, it fell short of all 14 measured coefficients, typically by a third. Our checks add no k-points between the lines that a note describes, so a value can occasionally be off by several times what they show, above all where many bands cross near an edge, as in a supercell."}, "notes": ["Each mass is that of one parabolic band with as many electrons and the same conductivity or Seebeck coefficient.", "The values without an axis are for grains of all orientations side by side.", "While one sign of carrier conducts, the coefficient depends on how the relaxation time changes with energy, and not on its length. The second set of values has scattering in proportion to the density of states, which in doped crystals missed measurements by more, nearly always falling short, and sometimes had the wrong sign.", "Doping only moves the Fermi level in the static crystal's bands, which is crude at 10²¹ per cm³. Phonon drag and polarons are left out, and whether the crystal can be so doped or so heated isn't calculated.", "The remaining notes are on the crystal's structure and ground state.", "r²SCAN puts Cu's and Ag's filled d levels too high, so such a compound's gap is typically 0.6 to 1.1 eV too narrow, and can close.", "With spin–orbit coupling a gap in r²SCAN is usually too narrow, so it needn't be nearer the real one than the gap without."], "caution": "Some of these results are doubtful; see the notes after them.", "values": {"net_doping_per_cm3": [1e+18, 1e+19, 1e+20, 1e+21], "seebeck_coefficient_microvolt_per_K": {"300 K": [-407, -217, -115, -80], "600 K": [-589, -396, -241, -127], "900 K": [-700, -504, -318, -158]}, "seebeck_coefficient_with_scattering_by_density_of_states_microvolt_per_K": {"300 K": [-355, -164, -10, -36], "600 K": [-458, -262, -86, -35], "900 K": [-543, -346, -160, -53]}, "seebeck_coefficient_by_axis_microvolt_per_K": {"a": {"300 K": [-404, -214, -101, -66], "600 K": [-564, -371, -214, -111], "900 K": [-675, -478, -294, -148]}, "c": {"300 K": [-436, -252, -207, -108], "600 K": [-705, -511, -337, -154], "900 K": [-770, -572, -376, -176]}}, "conductivity_over_relaxation_time_1e18_per_ohm_m_s": {"300 K": [0.069, 0.68, 5.2, 35], "600 K": [0.05, 0.49, 4.4, 34], "900 K": [0.039, 0.39, 3.8, 32]}, "conductivity_over_relaxation_time_by_axis_1e18_per_ohm_m_s": {"a": {"300 K": [0.094, 0.92, 6.8, 34], "600 K": [0.062, 0.61, 5.1, 32], "900 K": [0.043, 0.43, 4.0, 30]}, "c": {"300 K": [0.018, 0.19, 2.1, 37], "600 K": [0.026, 0.26, 2.9, 38], "900 K": [0.032, 0.32, 3.3, 37]}}, "undoped_seebeck_coefficient_microvolt_per_K": {"900 K": -38}, "undoped_seebeck_coefficient_with_scattering_by_density_of_states_microvolt_per_K": {"900 K": 108}, "undoped_seebeck_coefficient_by_axis_microvolt_per_K": {"a": {"900 K": 153}, "c": {"900 K": -1035}}, "undoped_conductivity_over_relaxation_time_1e18_per_ohm_m_s": {"900 K": 2.1e-05}, "undoped_conductivity_over_relaxation_time_by_axis_1e18_per_ohm_m_s": {"a": {"900 K": 2.7e-05}, "c": {"900 K": 1e-05}}, "undoped_carriers_of_each_sign_per_cm3": {"900 K": 270000000000000.0}, "fermi_level_above_the_conduction_band_bottom_eV": {"300 K": [-0.06, 0.01, 0.12, 0.25], "600 K": [-0.19, -0.07, 0.06, 0.24], "900 K": [-0.38, -0.2, -0.01, 0.21]}, "conductivity_mass_in_electron_masses": {"300 K": [0.41, 0.42, 0.54, 0.8], "600 K": [0.56, 0.57, 0.65, 0.82], "900 K": [0.71, 0.72, 0.75, 0.87]}, "seebeck_mass_in_electron_masses": {"300 K": [0.51, 0.52, 0.92, 2.8], "600 K": [1.0, 1.1, 1.5, 2.4], "900 K": [1.7, 1.7, 1.8, 2.2]}, "highest_power_factor_over_relaxation_time_1e10_W_per_m_K2_s": {"300 K": 23, "600 K": 55, "900 K": 81}, "doping_at_that_power_factor_per_cm3": {"300 K": 8e+20, "600 K": 9e+20, "900 K": 1e+21}, "seebeck_coefficient_at_that_power_factor_microvolt_per_K": {"300 K": -89, "600 K": -131, "900 K": -158}, "with_a_coefficient_of_at_least_100_microvolt_per_K": {"highest_power_factor_over_relaxation_time_1e10_W_per_m_K2_s": {"300 K": 22}, "doping_at_that_power_factor_per_cm3": {"300 K": 6e+20}, "seebeck_coefficient_at_that_power_factor_microvolt_per_K": {"300 K": -101}}, "gap_of_these_bands_eV": 2.0}, "structure": {"origin_choice": 2, "cell": {"a": 4.178, "c": 9.376}, "sites": [["La", "2c", 0.25, 0.25, 0.3737], ["Cu", "2a", 0.75, 0.25, 0], ["O", "2b", 0.75, 0.25, 0.5], ["Te", "2c", 0.25, 0.25, 0.8266]], "relaxed_in": "r²SCAN", "starting_structure": "a calculated one from the Materials Project"}, "ground_state": {"method": "r²SCAN", "program": "dft", "energy_above_hull_meV_per_atom": 9, "magnetic_order": "none"}, "notes_on_the_results": {"notes": ["The bands are r²SCAN's, corrected by a fit to HSE06's own levels at 52 k-points. Near the edges the fit misses a point that is left out of it by about 15 meV, on average.", "The bands have a gap of 2.00 eV, against a gap of 1.32 eV in r²SCAN with spin–orbit coupling. HSE06 places f bands only roughly, so these results would be unreliable if the narrow f bands of La lay near a band edge, which this calculation doesn't tell.", "Within 0.3 eV of their bottom, the conduction bands have minima at Γ (one valley), at a point near k = (0.4, 0.4, 0) (one valley, 0.18 eV higher) and at a point near k = (0.5, 0.35, 0) (4 valleys, 0.23 eV higher). Here k is in the reciprocal axes of the conventional cell. Valleys with a barrier of under 15 meV between them count as one. Where two bands cross, the interpolation can make the crossing look like a valley.", "The sums count the calculated bands' states within 1.2 eV of the band edges, with BoltzTraP2's limit on the Fermi function's argument (fd._FD_XMAX) set to 60. For the second set, our script finds the mean squared velocity at each energy in bins of 0.005 meV, on up to eight randomly shifted k-meshes.", "BoltzTraP2 interpolated the bands from 669 k-points that symmetry leaves distinct, and misses further points near the edges by about 1 meV. The crystal's lattice planes lie up to 9.4 Å apart, so each k-point near a band edge was put on a line of 16 across the zone, at right angles to those planes. As a check, the sums were repeated with lines of half as many, and with a Fourier series that is smoother from one line to the next, each time with other random shifts. That changes the given tables of Seebeck coefficients and conductivities by 2% or less, with a coefficient's size taken as at least 86 μV/K and at most 500.", "The undoped values hang on the gap, and the coefficient above all on the assumption that electrons and holes have the same relaxation time. At 900 K the two sets disagree even in its sign, so the bands alone don't settle it. At 900 K they hold only for a perfect crystal, since a real one's defects can outnumber so few carriers. At 300 and 600 K so few carriers cross the gap that they aren't given.", "The highest power factor is sought among the dopings of 10¹⁷ to 10²¹ per cm³ that give the coefficient the carriers' own sign, and leave the Fermi level within 0.5 eV of the gap. At 900 K it is still rising at one of those limits. At 300 K its coefficient is under 100 μV/K in size, so the carriers' own conduction of heat would leave a poor thermoelectric."]}, "run_times": {"this_property": ["r²SCAN+SOC single point with band energies, 8 runs (8 atoms, 64 k-points): from 11 s (bands at 40 k-points) to 58 s (bands at 127 k-points) on 16 vCPUs, summing to 4.0 min.", "r²SCAN+SOC single point with band energies, 2 runs (8 atoms, 64 k-points): 26 s (bands at 18 k-points) and 29 s (bands at 10 k-points) on 4 vCPUs (AMD EPYC).", "Gaussian-process model of a hybrid's correction to the bands, 4 runs: 1 s each on 4 vCPUs (Intel Xeon), summing to 4 s.", "HSE06+SOC single point with band energies, 3 runs (8 atoms, 32 k-points, light settings): from 84 s (bands at 12 k-points) to 2.0 min (bands at 18 k-points) on 16 vCPUs (AMD EPYC), summing to 4.9 min.", "BoltzTraP2, band interpolation and Boltzmann transport, 3 runs (8 atoms, 7 bands): from 15 s to 17 s (both of those: 669 irreducible k-points) on 4 vCPUs (AMD EPYC), summing to 48 s.", "BoltzTraP2, band interpolation and search for valleys (8 atoms, 7 bands, 168 irreducible k-points): 3 s on 4 vCPUs (AMD EPYC).", "Together these used 2.5 vCPU-hours."]}}